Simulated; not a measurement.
{"formula": "Ba3Zn2Sb4", "space_group": "C2/m", "property": "electric field gradients and quadrupole couplings", "method": {"name": "r²SCAN+rVV10", "program": "dft", "known_error": "In our tests on 74 crystals, none a known magnet or with a U, 83 quadrupole couplings lay typically 10% from the measured ones, but small ones can be far off, and in four salts with nearly degenerate d orbitals Fe's Mössbauer splittings were mostly 1.6 to 3 times too large."}, "notes": ["The gradients are for atoms at rest. Vzz is the tensor's principal value of largest size. A coupling is the size of eQVzz/h, for the isotope's tabulated quadrupole moment Q (Stone, IAEA, INDC(NDS)-0833, 2021). A site's number counts its element's sites in the structure's order.", "Spin–orbit coupling is left out, which can move the gradients at and beside Sb. In our tests it moved some heavy elements' by next to nothing, and Bi's in Bi₂Se₃ by over half.", "The gradients are those of the magnetic state, whose order, uneven filling of the orbitals or slight distortion can give a site a gradient or an asymmetry that the structure's symmetry forbids. Where it makes a site's atoms differ, the largest is given. An NQR line leaves out the hyperfine field of that order, which would split it."], "caution": "Some of these results are doubtful; see the notes after them.", "values": {"sites": {"Ba1": {"Vzz_1e21_V_per_m2": 5.37, "asymmetry": 0.15, "isotope": "137Ba", "quadrupole_coupling_size_MHz": 30.7, "highest_NQR_line_MHz": 15.4}, "Ba2": {"Vzz_1e21_V_per_m2": -5.54, "asymmetry": 0.14, "isotope": "137Ba", "quadrupole_coupling_size_MHz": 31.6, "highest_NQR_line_MHz": 15.9}, "Zn": {"Vzz_1e21_V_per_m2": -1.35, "asymmetry": 0.44, "isotope": "67Zn", "quadrupole_coupling_size_MHz": 3.97, "highest_NQR_line_MHz": 1.15}, "Sb1": {"Vzz_1e21_V_per_m2": 6.33, "asymmetry": 1.0, "isotope": "121Sb", "quadrupole_coupling_size_MHz": 83.2, "highest_NQR_line_MHz": 22.0}, "Sb2": {"Vzz_1e21_V_per_m2": -28.8, "asymmetry": 0.59, "Vzz_axis": "at 70° to its shortest bond (to Zn)", "isotope": "121Sb", "quadrupole_coupling_size_MHz": 378, "highest_NQR_line_MHz": 107}}}, "structure": {"cell": {"a": 13.456, "b": 4.691, "c": 9.933, "beta": 114.21}, "sites": [["Ba", "2a", 0, 0, 0], ["Ba", "4i", 0.3792, 0, 0.3139], ["Zn", "4i", 0.306, 0, 0.6519], ["Sb", "4i", 0.1082, 0, 0.3979], ["Sb", "4i", 0.2938, 0, 0.9209]], "relaxed_in": "r²SCAN+rVV10", "starting_structure": "a calculated one from the Alexandria database"}, "ground_state": {"method": "r²SCAN+rVV10", "program": "dft", "energy_above_hull_meV_per_atom": 97, "magnetic_order": "antiferromagnetic"}, "notes_on_the_results": {"notes": ["By Löwdin's projections, Sb1's p orbital along the axis of Vzz holds 1.38 electrons, and the two across it 1.39 each on average; Sb2's p orbital along the axis of Vzz holds 1.41 electrons, and the two across it 1.14 each on average. These counts move charge from anions to cations, so they compare only between sites with like neighbours, and to about 0.03 electron. In our tests such counts followed large changes of a gradient, but not always those of about 10%.", "At Ba1, Ba2 and Zn, a coarser mesh of k-points may change the gradient by up to a quarter, or by 0.04 × 10²¹ V/m² where it is small.", "Where the asymmetry is near 1, Vzz's sign and axis say little.", "The remaining notes are on the crystal's structure and ground state.", "Another structure of this formula, one built by analogy with a form of Ba₃Cd₂Sb₄, in space group C2/m too but with its atoms arranged differently, lies 87 meV per atom below the crystal.", "Only some starts reach its moments, and DFT often gives such a metal moments that the real one lacks, so this one's may not be real."]}, "run_times": {"this_property": ["r²SCAN+rVV10 single point with electric field gradients, 2 runs (18 atoms, spin-polarised): 2.0 min (400 k-points) and 2.0 min (180 k-points) on 16 vCPUs.", "r²SCAN+rVV10 single point (18 atoms, 192 k-points, spin-polarised): 2.8 min on 16 vCPUs (Intel Xeon).", "Together these used 1.8 vCPU-hours."]}}